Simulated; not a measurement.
{"material": "amorphous Si₆₆Ca₃₄ oxynitride with 33% N", "family": "silicate glasses and oxynitrides", "design": {"base": "Si", "second": "Ca", "second_percent": 34, "third": null, "third_percent": 0, "fourth": null, "fourth_percent": 0, "nitrogen": 33}, "nominal_atomic_percent": {"Ca": 14.02, "N": 19.39, "O": 39.37, "Si": 27.22}, "method": "One cell of this glass, which learned potentials quenched from the melt and DFT then relaxed. One cell's values scatter about the glass's. Springs kept the hot anions from pairing. So fast a quench leaves more disorder than a real glass has, and the composition may really crystallise or unmix. VASP then calculated the cells in r²SCAN+rVV10 at one k-point, without spin. A cell counts as relaxed if no force is over 0.15 eV/Å. A learned potential proposes how the ions follow a strain or a field, and directions in which it slides are pinned. That can leave one cell's modulus a fifth too high. The moduli are Voigt's averages, an upper bound. Neighbours are counted within 1.32 times the cation's usual distance to its three nearest anions, and their means are over the cations. The mean bond length averages each kind of bond's median. The formation energy is from the elements' crystals and molecules, whose runs had their own cutoff and k-meshes, with no correction. The electrons' responses are plain r²SCAN's. The spectrum is of independent electrons on a finer mesh, with the empty bands raised by HSE06's shift. Tauc's line is fitted where α is 30,000 to 200,000 per cm, and no gap is given where it ends well below the cells' lowest transitions. The index is at 633 nm, from ε∞ in a finite field, with that spectrum's dispersion.", "check_against_measurements": {"summary": "Against measurements on dense films and bulk glasses of oxides and oxynitrides, this method's mean error, and its root-mean-square error in a change, were: density 1% low and 5% (45 cases); Young's modulus 18% low and 21% (29 cases); index 1% high and 3% (34 cases); dielectric constant κ 3% low and 37% (76 cases); Tauc gap 13% low and 23% (31 cases, and 1 with no value). Over amorphous materials of all sorts, they were 1% high and 2% for 50 bond lengths, and 1% high and 13% for 53 coordination numbers. No formation energy or thermal conductivity was compared.", "properties": {"density": {"bar": "met", "least_change_taken_as_resolved": "12%"}, "Young's modulus": {"bar": "missed, with an error in a change of 21% (23% among films), against a bar of 11% and 64% for predicting no change", "least_change_taken_as_resolved": "26%"}, "refractive index": {"bar": "missed, with an error in a change of 4.1% among films, against a bar of 3.5% and 19% for predicting no change", "least_change_taken_as_resolved": "7%"}, "dielectric constant κ": {"bar": "missed, with an error in a change of 37% (45% among films), against a bar of 15% and 90% for predicting no change", "least_change_taken_as_resolved": "45%"}, "Tauc gap": {"bar": "missed, with an error in a change of 23%, against a bar of 9% and 39% for predicting no change", "least_change_taken_as_resolved": "26%"}, "mean bond length": {"bar": "missed, with an error in a change of 2.7% among films, against a bar of 2% and 22% for predicting no change", "least_change_taken_as_resolved": "4%"}, "mean coordination number": {"bar": "missed, with an error in a change of 13% (15% among films), against a bar of 10% and 69% for predicting no change", "least_change_taken_as_resolved": "17%"}}}, "atoms_in_the_cell": {"Ca": 14, "N": 20, "O": 40, "Si": 28}, "density_g_per_cm3": 2.801, "youngs_modulus_gpa": 111.923, "mean_coordination": 4.762, "mean_bond_length_angstrom": 2.01, "formation_energy_ev_per_atom": -2.476, "static_dielectric_constant": 8.246, "refractive_index": 1.742, "tauc_gap_ev": 5.329, "bulk_modulus_gpa": 82.943, "shear_modulus_gpa": 43.888, "electronic_dielectric_constant": 2.968, "hse06_gap_between_levels_at_gamma_ev": 4.47, "failures": [], "structure_from_the_learned_potential": {"cubic_cell_side_angstrom": 11.051, "positions_angstrom": {"Ca": [[4.722, 3.666, 1.083], [4.189, 5.545, 3.971], [7.488, 6.764, 3.723], [5.79, 0.374, 7.523], [3.859, 9.357, 3.279], [1.897, 7.788, 5.42], [7.405, 4.888, 0.547], [7.756, 9.974, 4.283], [9.806, 3.805, 4.03], [8.499, 2.518, 8.914], [0.091, 0.161, 4.172], [2.943, 5.728, 9.692], [1.339, 3.643, 1.043], [0.721, 8.46, 10.325]], "N": [[3.43, 10.596, 7.213], [6.253, 5.093, 2.573], [5.784, 6.466, 5.53], [7.546, 3.418, 4.583], [0.144, 2.318, 8.43], [4.474, 5.15, 7.798], [6.698, 4.139, 7.304], [4.819, 2.316, 8.675], [10.453, 10.767, 1.954], [6.694, 6.978, 8.05], [6.832, 0.104, 0.237], [9.852, 6.837, 9.326], [9.09, 9.122, 11.047], [7.002, 9.174, 9.165], [4.363, 9.673, 0.902], [2.455, 0.923, 9.499], [0.582, 4.646, 10.137], [9.557, 6.233, 0.655], [9.137, 9.181, 7.58], [2.529, 7.394, 0.44]], "O": [[8.902, 1.633, 0.745], [8.668, 0.177, 9.261], [9.693, 6.019, 3.38], [10.158, 0.442, 6.908], [6.357, 9.227, 6.487], [4.922, 2.96, 3.55], [10.89, 2.383, 2.419], [3.617, 0.883, 4.745], [10.821, 7.354, 6.532], [4.445, 1.399, 0.264], [3.548, 3.428, 5.702], [2.761, 7.295, 3.198], [7.792, 1.737, 6.996], [6.796, 2.671, 1.761], [7.618, 0.531, 2.918], [10.607, 2.712, 5.66], [2.147, 4.064, 7.925], [4.789, 10.714, 9.493], [5.803, 4.407, 10.098], [8.236, 7.702, 5.931], [8.93, 4.258, 10.076], [2.752, 9.269, 9.7], [1.939, 10.068, 4.778], [8.486, 8.703, 2.615], [0.826, 5.811, 1.981], [5.987, 8.632, 3.957], [3.938, 8.506, 5.46], [3.147, 5.048, 1.848], [3.047, 3.389, 10.598], [10.8, 4.992, 7.631], [5.688, 1.922, 5.814], [0.324, 1.564, 0.01], [2.606, 5.738, 5.793], [10.876, 8.157, 1.832], [4.746, 7.587, 10.054], [1.47, 1.12, 6.198], [10.069, 9.409, 4.936], [1.348, 7.054, 8.554], [0.111, 10.68, 9.135], [7.283, 7.045, 10.709]], "Si": [[9.674, 8.439, 6.114], [5.981, 5.762, 7.031], [2.654, 0.024, 5.841], [7.853, 10.154, 10.279], [7.493, 8.447, 7.472], [10.391, 1.259, 1.345], [0.791, 1.116, 9.563], [10.974, 6.592, 7.999], [2.369, 6.492, 1.85], [0.655, 3.983, 8.575], [10.435, 6.584, 2.091], [9.767, 10.605, 8.191], [10.097, 5.321, 10.296], [7.06, 2.877, 6.121], [3.653, 8.523, 10.948], [9.658, 9.312, 1.719], [3.17, 4.635, 6.773], [3.7, 2.073, 9.908], [5.471, 8.144, 5.432], [5.447, 3.862, 8.594], [3.257, 10.585, 8.835], [7.502, 1.176, 1.497], [0.092, 1.752, 6.768], [6.28, 7.664, 9.543], [6.528, 3.605, 3.253], [8.885, 7.453, 10.64], [4.393, 2.285, 4.946], [5.102, 10.932, 0.072]]}}, "structure_relaxed_by_dft": {"cubic_cell_side_angstrom": 11.037, "positions_angstrom": {"Ca": [[4.721, 3.665, 1.074], [4.186, 5.539, 3.961], [7.483, 6.743, 3.728], [5.801, 0.338, 7.514], [3.838, 9.35, 3.269], [1.885, 7.77, 5.393], [7.395, 4.915, 0.562], [7.734, 9.938, 4.248], [9.807, 3.821, 4.026], [8.307, 2.505, 9.01], [0.063, 0.185, 4.199], [2.931, 5.722, 9.673], [1.346, 3.636, 1.048], [0.714, 8.455, 10.308]], "N": [[3.463, 10.578, 7.194], [6.24, 5.094, 2.571], [5.773, 6.45, 5.523], [7.544, 3.431, 4.586], [0.144, 2.311, 8.423], [4.458, 5.147, 7.793], [6.685, 4.134, 7.298], [4.864, 2.296, 8.695], [10.428, 10.765, 1.973], [6.677, 6.969, 8.038], [6.824, 0.11, 0.233], [9.835, 6.829, 9.304], [9.089, 9.128, 11.03], [6.994, 9.16, 9.154], [4.359, 9.646, 0.901], [2.46, 0.918, 9.479], [0.581, 4.65, 10.124], [9.544, 6.235, 0.653], [9.12, 9.169, 7.562], [2.51, 7.381, 0.431]], "O": [[8.892, 1.633, 0.725], [8.65, 0.183, 9.234], [9.684, 6.033, 3.391], [10.171, 0.421, 6.876], [6.348, 9.209, 6.463], [4.927, 2.957, 3.555], [10.867, 2.403, 2.406], [3.624, 0.88, 4.735], [10.817, 7.358, 6.515], [4.434, 1.391, 0.287], [3.564, 3.413, 5.715], [2.757, 7.286, 3.191], [7.815, 1.743, 7.013], [6.796, 2.68, 1.754], [7.604, 0.544, 2.92], [10.6, 2.687, 5.627], [2.135, 4.06, 7.912], [4.784, 10.7, 9.487], [5.819, 4.41, 10.086], [8.227, 7.678, 5.918], [8.917, 4.244, 10.076], [2.744, 9.249, 9.686], [1.921, 10.063, 4.777], [8.467, 8.672, 2.593], [0.821, 5.8, 1.974], [5.966, 8.604, 3.937], [3.921, 8.491, 5.448], [3.147, 5.042, 1.84], [3.051, 3.387, 10.571], [10.776, 4.989, 7.617], [5.71, 1.905, 5.817], [0.348, 1.547, 0.021], [2.598, 5.723, 5.767], [10.87, 8.154, 1.832], [4.737, 7.555, 10.048], [1.491, 1.133, 6.206], [10.038, 9.397, 4.904], [1.347, 7.055, 8.538], [0.111, 10.665, 9.117], [7.275, 7.048, 10.704]], "Si": [[9.658, 8.432, 6.093], [5.973, 5.75, 7.024], [2.658, 0.025, 5.837], [7.849, 10.145, 10.263], [7.483, 8.427, 7.457], [10.38, 1.262, 1.34], [0.794, 1.115, 9.548], [10.956, 6.591, 7.982], [2.359, 6.483, 1.842], [0.641, 3.977, 8.565], [10.419, 6.585, 2.088], [9.752, 10.596, 8.168], [10.08, 5.315, 10.283], [7.078, 2.877, 6.125], [3.647, 8.502, 10.933], [9.65, 9.308, 1.72], [3.164, 4.631, 6.765], [3.707, 2.059, 9.902], [5.454, 8.125, 5.42], [5.435, 3.862, 8.583], [3.257, 10.563, 8.815], [7.493, 1.18, 1.49], [0.097, 1.751, 6.762], [6.271, 7.651, 9.531], [6.529, 3.606, 3.253], [8.88, 7.46, 10.62], [4.412, 2.275, 4.952], [5.094, 10.911, 0.08]]}}, "run_times": ["melt and quench on the learned potential PET-MAD-S 1.6 (with VASP's single points, to correct its pressure), 6 runs (102 to 104 atoms): 4,792 to 6,702 s each on 4 vCPUs (AMD EPYC).", "r²SCAN+rVV10 relaxation in VASP, 6 runs (102 to 104 atoms): 290 to 1,053 s each on 16 vCPUs (AMD EPYC, Intel Xeon).", "r²SCAN response to a field in VASP, 4 runs (102 to 104 atoms): 828 to 3,138 s each on 16 vCPUs (AMD EPYC, Intel Xeon).", "r²SCAN+rVV10 force constants in VASP, 4 runs (102 to 104 atoms): 579 to 954 s each on 16 vCPUs (AMD EPYC, Intel Xeon).", "r²SCAN+rVV10 elastic constants in VASP, 6 runs (102 to 104 atoms): 653 to 1,646 s each on 16 vCPUs (AMD EPYC, Intel Xeon).", "HSE06 levels in VASP, 4 runs (102 to 104 atoms): 160 to 244 s each on 16 vCPUs (AMD EPYC, Intel Xeon).", "r²SCAN optical spectrum in VASP, 4 runs (102 to 104 atoms): 459 to 944 s each on 16 vCPUs (AMD EPYC, Intel Xeon)."]}